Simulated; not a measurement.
{"formula": "ZnSeO4·H2O", "space_group": "C2/c", "property": "band gap", "method": {"name": "HSE06, without phonons or spin–orbit coupling, but for the values that name the coupling", "program": "dft"}, "values": {"band_gap_eV": 5.1, "gap_type": "direct", "valence_top_at": "Γ", "conduction_bottom_at": "Γ", "least_direct_gap_eV": 5.1, "band_gap_with_spin_orbit_eV": 5.1}, "structure": {"cell": {"a": 6.997, "b": 8.063, "c": 7.62, "beta": 116.27}, "sites": [["Zn", "4c", 0.25, 0.25, 0], ["H", "8f", 0.081, 0.0485, 0.7025], ["Se", "4e", 0, 0.4149, 0.25], ["O", "4e", 0, 0.8788, 0.25], ["O", "8f", 0.0124, 0.3002, 0.078], ["O", "8f", 0.2158, 0.467, 0.8456]], "relaxed_in": "r²SCAN", "starting_structure": "a calculated one from the Materials Project"}, "ground_state": {"method": "r²SCAN", "program": "dft", "energy_above_hull_meV_per_atom": 0, "band_gap_eV": 3.68, "magnetic_order": "none"}, "notes_on_the_results": {"notes": ["Spin–orbit coupling doesn't change the gap in r²SCAN on this structure, and so is taken not to change HSE06's."], "on_the_method": {"known_error": "In our tests on crystals other than halides to which it gave 4 to 6 eV, HSE06 missed 14 measured band gaps by 0.4 eV on average, nearly always too narrow, and 28 edges of absorption by as much, either way."}}, "run_times": {"this_property": ["HSE06 single point with band energies (18 atoms, 30 k-points, bands at 4 k-points): 15 s on 16 vCPUs (AMD EPYC).", "r²SCAN+SOC single point with band energies (18 atoms, 48 k-points, with a search for the band edges over many further k-points): 13 s on 16 vCPUs (AMD EPYC).", "Together these used 7.5 vCPU-minutes.", "Of these, the runs added for a study of the band edges with spin–orbit coupling (methods run: r²SCAN+SOC) used 3.5 vCPU-minutes.", "A calculation may also rest on runs that weren't added for it."]}}